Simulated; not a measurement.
{"formula": "MnAu2F8", "space_group": "P-1", "property": "electric field gradients and quadrupole couplings", "method": {"name": "r²SCAN+U+rVV10 (U = 1.7 eV on Mn)", "program": "dft", "known_error": "These runs use the DFT code's usual PAW data, as the ground state did."}, "notes": ["The gradients are for atoms at rest. Vzz is the tensor's principal value of largest size. A coupling is the size of eQVzz/h, for the isotope's tabulated quadrupole moment Q (Stone, IAEA, INDC(NDS)-0833, 2021). A site's number counts its element's sites in the structure's order.", "Spin–orbit coupling is left out, which can move the gradients at and beside Au. In our tests it moved some heavy elements' by next to nothing, and Bi's in Bi₂Se₃ by over half.", "The gradients are those of the magnetic state, whose order, uneven filling of the orbitals or slight distortion can give a site a gradient or an asymmetry that the structure's symmetry forbids. Where it makes a site's atoms differ, the largest is given. An NQR line leaves out the hyperfine field of that order, which would split it.", "The remaining notes are on the crystal's structure and ground state.", "A non-collinear magnetic order, of which none was calculated, may be lower.", "In our tests on five chlorides and bromides, the gap in r²SCAN with a U was up to 1.5 eV too narrow. We have tested no fluoride, whose gap may be several eV too narrow.", "r²SCAN+U+rVV10 can choose the wrong magnetic order, or give one to a crystal that really has none."], "caution": "The crystal's structure or ground state is in some doubt; see the notes after the results.", "values": {"sites": {"Mn": {"Vzz_1e21_V_per_m2": 1.21, "asymmetry": 0.33, "isotope": "55Mn", "quadrupole_coupling_size_MHz": 9.65, "highest_NQR_line_MHz": 2.84}, "Au": {"Vzz_1e21_V_per_m2": -21.9, "asymmetry": 0.57, "Vzz_axis": "at 85° to its shortest bond (to F)", "isotope": "197Au", "quadrupole_coupling_size_MHz": 289, "highest_NQR_line_MHz": 152}, "F1": {"Vzz_1e21_V_per_m2": 11.1, "asymmetry": 0.14}, "F2": {"Vzz_1e21_V_per_m2": 19.7, "asymmetry": 0.18}, "F3": {"Vzz_1e21_V_per_m2": 20.5, "asymmetry": 0.67}, "F4": {"Vzz_1e21_V_per_m2": 17.8, "asymmetry": 0.42}}}, "structure": {"cell": {"a": 4.613, "b": 6.176, "c": 6.18, "alpha": 91.98, "beta": 77.57, "gamma": 64.7}, "sites": [["Mn", "1a", 0, 0, 0], ["Au", "2i", 0.4496, 0.3268, 0.6813], ["F", "2i", -0.0163, 0.7945, 0.7981], ["F", "2i", 0.2246, 0.1116, 0.729], ["F", "2i", 0.3265, 0.4519, 0.3971], ["F", "2i", 0.4201, 0.7507, 0.0311]], "relaxed_in": "r²SCAN+U+rVV10 (U = 1.7 eV on Mn)", "starting_structure": "a calculated one from the Alexandria database"}, "ground_state": {"method": "r²SCAN+U+rVV10", "program": "dft", "energy_above_hull_meV_per_atom": 78, "magnetic_order": "antiferromagnetic"}, "notes_on_the_results": {"notes": ["By Löwdin's projections in the DFT code, Au's d orbitals hold 9.03 electrons, and dxy + dx²−y² − (dxz + dyz)/2 − dz² is −0.74, with z along the axis of Vzz. These counts move charge from anions to cations, so they compare only between sites with like neighbours, and to about 0.03 electron. A positive imbalance makes Vzz more positive, but uneven p orbitals, which aren't counted, often outweigh it.", "The gradient at Au is less sure than the known error says. Those of linear gold(I) were 11 to 38% too small, and those of square-planar gold(III) up to 1.9 mm/s off, most of all where the measured one is near zero.", "The remaining notes are on the crystal's structure and ground state.", "Another structure of this formula, one built by analogy with a form of NiAu₂F₈, in space group P2_1/c, lies 58 meV per atom below the crystal.", "The electrons with a U may settle in several states, and this is the lowest that a search found in this cell."]}, "run_times": {"this_property": ["r²SCAN+U+rVV10 single point with electric field gradients (22 atoms, 308 k-points, spin-polarised): 66 s on 16 vCPUs (Intel Xeon).", "r²SCAN+U+rVV10 single point (22 atoms, 308 k-points, spin-polarised): 2.4 min on 16 vCPUs (AMD EPYC).", "Together these used 55 vCPU-minutes."]}}